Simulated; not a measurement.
{"formula": "K2BaSnSb2", "space_group": "Pmc2_1", "property": "Mössbauer parameters", "of": {"nucleus": "121Sb"}, "method": {"name": "r²SCAN+rVV10", "program": "dft", "known_error": "In our tests its isomer shifts missed 16 measured ones by 0.5 mm/s on average, and its quadrupole couplings missed 83 measured ones of various elements, three of them Sb's, by 10% in the median."}, "notes": ["The parameters are for atoms at rest. Velocities are for the γ ray of 37.13 keV. The coupling is eQVzz, for the ground level's tabulated quadrupole moment Q of −543 mb (Stone, IAEA, INDC(NDS)-0833, 2021). A site's number counts its element's sites in the structure's order.", "The isomer shift is against InSb, from the density at the nucleus by a straight line that is fitted to the measured shifts of 16 sites. In our tests that line put InSb itself at +0.47 mm/s, and not at zero. How well it ranks similar crystals hasn't been tested.", "Spin–orbit coupling is left out, which can move the gradients at and beside Sn and Sb. In our tests it moved some heavy elements' by next to nothing, and Bi's in Bi₂Se₃ by over half.", "The remaining notes are on the crystal's structure and ground state.", "The ground state's two gaps alone don't show whether spin–orbit coupling has inverted the bands.", "With spin–orbit coupling a gap in r²SCAN+rVV10 is usually too narrow, unless the bands are inverted, so it needn't be nearer the real one than the gap without."], "caution": "The crystal's structure or ground state is in some doubt; see the notes after the results.", "values": {"sites": {"Sb1": {"isomer_shift_mm_per_s": 0.09, "quadrupole_coupling_mm_per_s": 11.85, "Vzz_1e21_V_per_m2": -27.0, "asymmetry": 0.54, "Vzz_axis": "at 90° to its shortest bond (to Sn)"}, "Sb2": {"isomer_shift_mm_per_s": 0.6, "quadrupole_coupling_mm_per_s": -14.66, "Vzz_1e21_V_per_m2": 33.4, "asymmetry": 0.16, "Vzz_axis": "towards a neighbouring Sn"}}, "mean_isomer_shift_mm_per_s": 0.34}, "structure": {"cell": {"a": 4.649, "b": 9.752, "c": 9.923}, "sites": [["K", "2a", 0, 0.1981, 0], ["K", "2b", 0.5, 0.084, 0.3232], ["Ba", "2a", 0, 0.439, 0.431], ["Sn", "2b", 0.5, 0.286, 0.7375], ["Sb", "2a", 0, 0.1396, 0.6066], ["Sb", "2b", 0.5, 0.4288, 0.1584]], "relaxed_in": "r²SCAN+rVV10", "starting_structure": "a calculated one, made by putting other elements into a structure from the Materials Project or the Crystallography Open Database and relaxing it with the learned potential PET-OMat"}, "ground_state": {"method": "r²SCAN+rVV10", "program": "dft", "energy_above_hull_meV_per_atom": 24, "magnetic_order": "none"}, "notes_on_the_results": {"notes": ["By Löwdin's projections, Sb1's valence shell holds 1.67 s and 3.99 p electrons, of which the p orbital along the axis of Vzz holds 1.57 electrons, and the two across it 1.21 each on average; Sb2's valence shell holds 1.60 s and 3.99 p electrons, of which the p orbital along the axis of Vzz holds 1.10 electrons, and the two across it 1.44 each on average. These counts move charge from anions to cations, so they compare only between sites with like neighbours, and to about 0.03 electron. In our tests such counts followed large changes of a gradient, but not always those of about 10%. In a few test crystals an s electron was worth about −19 mm/s of shift, and a p electron +1.", "The remaining notes are on the crystal's structure and ground state.", "In r²SCAN+rVV10, a gap as narrow as this crystal's is often half the real one, or less."]}, "run_times": {"this_property": ["r²SCAN+rVV10 single point with electric field gradients (12 atoms, 90 k-points): 52 s on 4 vCPUs (Intel Xeon).", "r²SCAN+rVV10 single point (12 atoms, 90 k-points): 70 s on 4 vCPUs (Intel Xeon).", "Together these used 8.1 vCPU-minutes."]}}